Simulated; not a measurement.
{"defect": "interstitial O", "place": "1.5 Å into the amorphous SiO₂ from interface 3, the second interface of SiO₂ with ZrO₂", "stack": "ZrO₂/SiO₂ on Si(001)", "series": ["interstitial O in a stack of ZrO₂/SiO₂ on Si(001), by its depth at interface 3, the second interface of SiO₂ with ZrO₂"], "model": "The clean cell has 289 atoms and is 10.9 × 10.9 Å in the plane. It repeats 16 Å of Si, 6 Å of amorphous SiO₂, 10 Å of amorphous ZrO₂ and 6 Å of amorphous SiO₂, with no vacuum. The cell is a periodic stack of 16 Å of Si(001), at its own r²SCAN lattice in the plane, and 10 Å of amorphous ZrO₂, of about 5.5 g/cm³, with 6 Å of amorphous SiO₂ between them on each side. The channel's two faces have 24 Si–O and 4 Si–H bonds, and 2 Si–Si between their own atoms. The film has just enough oxygen to close every shell. The learned potentials NEP89 and PET-MAD melted the film and cooled it over about 160 ps, with restraints that kept the faces' chosen bonds, the layers and a small dipole, and kept it from crystallising. It was chosen from several such quenches for a clean gap and a weak field in the channel, in r²SCAN, as HfO₂/SiO₂ on Si(001), whose elements were then changed. r²SCAN made and undid 12 defects in it, to let it settle, and relaxed its atoms and its period. A real interface has many local structures, and this is only one model.", "method": "Plane-wave PAW DFT in our DFT code, with waves that fade out about a cutoff of 510 eV and end at 561, the one k-point (¼, ¼, ¼) and 0.01 eV of Gaussian smearing. The meta-GGA r²SCAN and the screened hybrid HSE06 each relaxed all the atoms, at a fixed lattice. The learned potential PET-MAD, which knows no charge, relaxed 74 starts near this site and proposed 30 forms. Rough neutral single points, and then the relaxed states' orbitals, suggested which charges could be stable with the Fermi level between about -1.6 and 2.7 eV on HSE06's scale below. No charge past ±4 was tried, nor past ±2 in a cell that differs from the clean one only by an O atom or an added H. r²SCAN relaxed the likeliest forms, and some that were built by rule, with the charge +2, +1, 0, −1 or −2. In each charge that it held, it also relaxed any new form among the lowest two that another learned potential found from those forms and 32 or more distortions. That search had two rounds, whose starts and forms are counted together, repeats included. The second had more and other distortions, and handed up to twice as many forms to r²SCAN. HSE06 relaxed the lowest of them and further starts, with the charge 0, −1 or −2. Each charge's lowest state was then solved again, in every functional, with a free spin and a search for lower electronic states. A charge counts only if it stays at the defect. Its periodic images are removed by this study's own solution of Komsa and Pasquarello's model, with a Gaussian charge and a fitted dipole between layers of calculated permittivity, lined up at the far atoms. As a check, HSE06 relaxed each state again in a cell of twice the area, without that search. A layer's band edges are calculated apart, in the same functional on a k-mesh, and lined up by the potential at its inner atoms. They are the bulk material's, and lack a thin layer's confinement, though a monolayer's are those of the lone sheet. A crystal's have r²SCAN's shift from spin–orbit coupling, which nothing else has, and a glass's lie in the tails of its bands. No energy has vibrations or temperature.", "known_errors": "Against 10 measured levels of dangling bonds at Si and SiC under SiO₂, HSE06 was 0.58 eV off on average (28% of the gap). That failed our check, as it did no better between like cases than predicting no change. On Si its +1/0 levels were on average 0.31 eV too low (28%), and its 0/−1 levels 0.13 eV too high (12%). On SiC those of a C adatom over a second-layer C, which may not be the measured centre, were 2.01 eV too high (62%). Against 46 measured levels of main-group defects in bulk crystals, placed in the middle of such stacks' channels, HSE06 gave a value for 43, and was 0.13 eV off on average (7% of the gap). That missed our marks, but beat predicting no change between like cases. Against 24 measured levels of transition metals placed likewise, HSE06 was 0.18 eV off on average (13% of the gap). That passed our check. Against 9 measured levels in insulators, which are less surely assigned, HSE06 gave a value for 7, and was 0.54 eV off on average (8% of the insulator's calculated gap), mostly too low. That missed our marks, but beat predicting no change between like cases. Against 36 measured valence offsets at insulators, HSE06 was 0.73 eV off on average (36% of their size), mostly too low. That missed our marks, but beat predicting no change between like cases. HSE06's isotropic hyperfine couplings were a median of 22% from 9 measured ones. That missed our marks, but beat predicting no change between like cases. This stack's HSE06 barrier for holes from Si into amorphous SiO₂, as a mean over its interfaces, is 0.61 eV (14%) under the median of 4 laboratories' measurements. This stack's HSE06 barrier for electrons from the valence edge of Si into amorphous SiO₂, as a mean over its interfaces, is 0.63 eV (15%) under the median of 2 laboratories' measurements. A 4×4 k-mesh moved r²SCAN's formation energies of seven defects by up to 0.03 eV (about 1%) in a stack on Si that is 12 Å wide, and a Si vacancy's by 0.18 eV (about 5%) in one of 11 Å. The search for forms had one round unless the method says two, and it can miss a lower one, above all in a glass. After one round, a harder search put some charge over 0.1 eV lower in r²SCAN in 18 of 70 random defects, by 0.55 eV on average (19% of those formation energies) and up to 1.3. After two, a third round did so in 8 of 50 others, by 0.47 eV on average (23% of those formation energies) and up to 1.0. A state with fewer than two unpaired electrons had our DFT code's light search for lower electronic states, and its standard one lowered none of 180 such states. In 139 defects, VASP's r²SCAN levels on the same structures differed by 0.02 eV on average (0.8% of the first layer's HSE06 gap).", "notes": ["A cell of twice the area moves HSE06's energy of charge −1 by -0.17 eV, so the values aren't converged to better than that.", "In a cell of twice the area, charge −1 and −2 relaxed to other bonds, which is part of its change there.", "The defect may have further levels in its own layer's wider gap, since a charge whose orbital lies in the bands of Si can't be kept on it here.", "At a level outside the gap of Si, one of the two charges would in time give its carrier to those bands. It stays at the defect here, since this thin cell's gap is wider or its own atoms hold it."], "conventions": "Edges, levels and orbitals count from each functional's own valence edge of Si, where that layer comes nearest to the defect. A formation energy has the Fermi level there, and exchanges atoms with O₂ molecules. Atoms keep their numbers in the clean stack. The near atoms' places count from the defect's centre, with z across the layers. Each is at its periodic image nearest that, so a bond may cross the cell's edge. An IAO charge is an atom's charge in our DFT code's intrinsic atomic orbitals. A distortion includes any shift of whole layers against each other, which so small a cell can exaggerate.", "band_edges_eV": {"HSE06": {"Si": {"valence": 0.0, "conduction": 1.13}, "amorphous ZrO₂": {"valence": -3.3, "conduction": 1.77}, "amorphous SiO₂": {"valence": -3.83, "conduction": 3.64}}, "HISS": {"Si": {"valence": 0.0, "conduction": 1.41}, "amorphous ZrO₂": {"valence": -3.71, "conduction": 2.15}, "amorphous SiO₂": {"valence": -4.35, "conduction": 4.2}}, "TASK": {"Si": {"valence": 0.0, "conduction": 1.0}, "amorphous ZrO₂": {"valence": -3.06, "conduction": 1.61}, "amorphous SiO₂": {"valence": -3.6, "conduction": 4.9}}, "r²SCAN": {"Si": {"valence": 0.0, "conduction": 0.76}, "amorphous ZrO₂": {"valence": -2.84, "conduction": 1.16}, "amorphous SiO₂": {"valence": -3.24, "conduction": 3.12}}, "G₀W₀ from HSE06, in the bulk crystal, on HSE06's scale, with no like correction to the defect's levels": {"known_error": "G₀W₀'s edges aren't shown to be better than the hybrids'. It has no vertex terms or vibrations, its gap of Si is 1.41 eV, or 26% over the 1.12 measured at room temperature, and a start from r²SCAN made seven crystals' gaps 6 to 15% narrower.", "Si": {"valence": -0.55, "conduction": 0.86}}}, "lowest held charges as the Fermi level rises through the gap of Si": {"HSE06": ["−2"], "HISS": ["−2"], "TASK": ["−2"], "r²SCAN": ["−2"]}, "charge_transition_levels": [{"charges": "0/−1", "eV": {"HSE06": -0.25, "HISS": 0.04, "TASK": -1.1, "r²SCAN": -0.77}, "against Si": {"under the valence edge": ["HSE06", "TASK", "r²SCAN"], "in the gap": ["HISS"]}, "in_HSE06": {"both_charges_can_be_the_lowest": false, "mass_weighted_distortion_angstrom_root_u": 6.9, "note": "The two charges differ in their bonds, so the distortion and any relaxation energy include that rebonding, which may have a barrier.", "from the edges of Si, eV": {"over_valence": -0.25, "under_conduction": 1.37}, "from the edges of amorphous ZrO₂, eV": {"over_valence": 3.05, "under_conduction": 2.01}, "from the edges of amorphous SiO₂, eV": {"over_valence": 3.58, "under_conduction": 3.89}, "eV in a cell of twice the area": -0.33}}, {"charges": "0/−2", "eV": {"HSE06": -0.77, "HISS": -0.61, "TASK": -1.22, "r²SCAN": -1.11}, "against Si": {"under the valence edge": ["HSE06", "HISS", "TASK", "r²SCAN"]}, "in_HSE06": {"both_charges_can_be_the_lowest": true, "mass_weighted_distortion_angstrom_root_u": 16.5, "note": "The two charges differ in their bonds, so the distortion and any relaxation energy include that rebonding, which may have a barrier.", "from the edges of Si, eV": {"over_valence": -0.77, "under_conduction": 1.89}, "from the edges of amorphous ZrO₂, eV": {"over_valence": 2.53, "under_conduction": 2.53}, "from the edges of amorphous SiO₂, eV": {"over_valence": 3.06, "under_conduction": 4.41}, "eV in a cell of twice the area": -0.69}}, {"charges": "−1/−2", "eV": {"HSE06": -1.29, "HISS": -1.26, "TASK": -1.34, "r²SCAN": -1.44}, "against Si": {"under the valence edge": ["HSE06", "HISS", "TASK", "r²SCAN"]}, "in_HSE06": {"both_charges_can_be_the_lowest": false, "mass_weighted_distortion_angstrom_root_u": 14.5, "note": "The two charges differ in their bonds, so the distortion and any relaxation energy include that rebonding, which may have a barrier.", "from the edges of Si, eV": {"over_valence": -1.29, "under_conduction": 2.41}, "from the edges of amorphous ZrO₂, eV": {"over_valence": 2.01, "under_conduction": 3.05}, "from the edges of amorphous SiO₂, eV": {"over_valence": 2.54, "under_conduction": 4.93}, "eV in a cell of twice the area": -1.06}}], "U = E(q+1) + E(q−1) − 2E(q), in eV, by q": {"−1": {"HSE06": -1.04, "HISS": -1.3, "TASK": -0.24, "r²SCAN": -0.66}}, "charge_states": [{"charge": "0", "formation_energy_eV": {"HSE06": 0.95, "HISS": 0.92, "r²SCAN": 0.86}, "in_HSE06": {"net_spin_moment_mu_B": 0, "atoms": [{"atom": "O290", "bonds_angstrom": {"O145": 1.446, "Si198": 1.678}, "bond_angles_degrees": [100.2], "iao_charge": -0.46}, {"atom": "O145", "bonds_angstrom": {"O290": 1.446, "Zr266": 2.113, "Zr278": 2.221}, "bond_angles_degrees": [83.0, 96.9, 115.2], "iao_charge": -0.41, "iao_charge_in_the_clean_stack": -0.88}, {"atom": "Si198", "bonds_angstrom": {"O280": 1.575, "O223": 1.583, "O192": 1.656, "O290": 1.678}, "bond_angles_degrees": [93.7, 105.9, 112.1, 112.3, 114.2, 116.8], "iao_charge": 1.8, "iao_charge_in_the_clean_stack": 1.77}], "new_bonds_angstrom": {"O145–O290": 1.45, "Si198–O290": 1.68}, "broken_bonds_angstrom": {"O145–Si198": 2.4}, "largest_move_of_a_host_atom_angstrom": {"within 5 Å": 0.64, "beyond": 0.25}, "included_correction_for_periodic_images_eV": 0.0, "near_atoms_angstrom": {"O290": [0.0, 0.0, 0.0], "O145": [-0.65, 0.01, -1.29], "Si198": [1.61, 0.09, -0.47], "Zr266": [-1.07, 2.01, -0.78], "O192": [1.49, 1.66, -0.97], "O223": [2.46, -0.05, 0.86], "O155": [-1.69, 1.78, 1.09], "O209": [0.31, -2.68, 0.12], "O280": [2.02, -0.97, -1.56], "O157": [-2.66, -0.62, 0.66], "Zr278": [-2.75, -0.71, -1.31], "Si203": [-2.6, 0.58, 1.73], "O184": [-2.8, 1.35, -1.47], "O235": [-1.7, -2.55, -1.63], "Si181": [-0.35, -3.32, -1.22], "Si228": [0.04, -3.15, 1.67], "O112": [0.36, -2.13, 2.91]}}, "change of HSE06's formation energy in a cell of twice the area, eV": -0.09, "higher_forms_without_the_electronic_search": {"HSE06": [{"eV_higher": 0.13, "net_spin_moment_mu_B": 0, "new_bonds_angstrom": {"O155–O290": 1.44, "Si203–O290": 1.72, "Zr266–O290": 2.22}, "broken_bonds_angstrom": {"O155–Si203": 2.79}}], "r²SCAN": [{"eV_higher": 0.11, "net_spin_moment_mu_B": 0, "new_bonds_angstrom": {"O155–O290": 1.47, "Si203–O290": 1.72, "Zr266–O290": 2.22}, "broken_bonds_angstrom": {"O155–Si203": 2.8}}, {"eV_higher": 0.4, "net_spin_moment_mu_B": 0, "new_bonds_angstrom": {"O112–O290": 1.49, "Si228–O290": 1.65}, "broken_bonds_angstrom": {"O112–Si228": 2.53}}, {"eV_higher": 0.75, "net_spin_moment_mu_B": 0, "new_bonds_angstrom": {"O157–O290": 1.47, "Zr278–O290": 2.04}}, {"eV_higher": 0.97, "net_spin_moment_mu_B": 0, "new_bonds_angstrom": {"Si181–O290": 1.63, "Si198–O209": 1.76, "O209–Zr250": 2.11, "O209–O280": 1.53, "Si228–O290": 1.64}, "broken_bonds_angstrom": {"Si181–O209": 2.83, "O209–Si228": 3.97, "Zr250–O280": 2.89}}, {"eV_higher": 1.11, "net_spin_moment_mu_B": 0, "new_bonds_angstrom": {"O145–O290": 1.44, "Zr266–O290": 2.13, "Zr278–O290": 2.18}, "broken_bonds_angstrom": {"O145–Zr266": 3.11, "O145–Zr278": 3.06}}]}}, {"charge": "−1", "formation_energy_eV": {"HSE06": 0.71, "HISS": 0.96, "r²SCAN": 0.08}, "in_HSE06": {"net_spin_moment_mu_B": 1, "atoms": [{"atom": "O290", "bonds_angstrom": {"Si198": 1.62, "Zr266": 2.249}, "bond_angles_degrees": [104.2], "iao_charge": -0.71}, {"atom": "O145", "bonds_angstrom": {"Zr266": 2.011, "Zr278": 2.108}, "bond_angles_degrees": [98.7], "iao_charge": -0.56, "iao_charge_in_the_clean_stack": -0.88}, {"atom": "Zr136", "bonds_angstrom": {"O226": 1.966, "O124": 2.009, "O167": 2.031, "O288": 2.087, "O238": 2.122}, "iao_charge": 1.6, "iao_charge_in_the_clean_stack": 1.61}, {"atom": "O165", "bonds_angstrom": {"Zr148": 2.057, "Zr168": 2.158, "Zr274": 2.332}, "bond_angles_degrees": [104.6, 109.3, 114.4], "iao_charge": -0.83, "iao_charge_in_the_clean_stack": -0.82}, {"atom": "Si198", "bonds_angstrom": {"O280": 1.604, "O223": 1.606, "O290": 1.62, "O192": 1.681}, "bond_angles_degrees": [94.9, 104.4, 106.6, 110.8, 113.1, 126.5], "iao_charge": 1.77, "iao_charge_in_the_clean_stack": 1.77}], "new_bonds_angstrom": {"O165–Zr274": 2.33, "Si198–O290": 1.62, "Zr266–O290": 2.25}, "broken_bonds_angstrom": {"Zr136–O165": 2.88, "O145–Si198": 2.5}, "largest_move_of_a_host_atom_angstrom": {"within 5 Å": 0.9, "beyond": 0.6}, "hirshfeld_spins": {"O145": 0.51, "O290": 0.44}, "hyperfine_couplings_MHz": [{"atom": "O145", "isotope": "O-17", "isotropic": -74.0, "principal_values": [-251.2, 14.0, 15.2]}, {"atom": "O290", "isotope": "O-17", "isotropic": -59.3, "principal_values": [-218.3, 18.7, 21.8]}, {"atom": "Si198", "isotope": "Si-29", "isotropic": 23.6, "principal_values": [22.4, 23.7, 24.7]}, {"atom": "Zr266", "isotope": "Zr-91", "isotropic": 16.0, "principal_values": [15.0, 15.7, 17.4]}], "localised_orbitals": [{"eV": -2.69, "spin": "up", "filling": 1.0, "share_on_the_near_atoms": 0.82, "largest_shares": {"O145": 0.36, "O290": 0.34, "O226": 0.08}}, {"eV": 1.1, "spin": "down", "filling": 0.0, "share_on_the_near_atoms": 0.94, "largest_shares": {"O145": 0.42, "O290": 0.4}}], "included_correction_for_periodic_images_eV": -0.04, "near_atoms_angstrom": {"O290": [0.1, 0.21, 0.36], "Si198": [1.52, 0.08, -0.4], "O145": [-0.71, 0.03, -1.53], "Zr266": [-0.97, 1.86, -0.73], "O192": [1.51, 1.66, -0.98], "O280": [1.92, -1.0, -1.51], "O209": [0.29, -2.63, 0.13], "O223": [2.64, -0.09, 0.75], "O155": [-1.76, 1.84, 1.1], "O157": [-2.67, -0.61, 0.65], "Zr278": [-2.68, -0.68, -1.33], "Si203": [-2.6, 0.6, 1.72], "O184": [-2.81, 1.37, -1.44], "O235": [-1.7, -2.56, -1.65], "Si181": [-0.35, -3.3, -1.21], "Si228": [0.04, -3.12, 1.66], "O112": [0.36, -2.13, 2.93], "O226": [-2.32, -0.87, -3.46], "O288": [0.04, 0.32, -4.94], "Zr136": [-1.88, -0.41, -5.31], "Zr148": [0.52, -4.19, -4.51], "Zr168": [1.34, -1.07, -5.96], "O165": [-0.11, -2.64, -5.71], "O167": [-2.8, -2.21, -5.49], "O124": [-3.26, 0.98, -5.74], "O238": [-1.39, 0.14, -7.3], "Zr274": [-0.53, -3.64, -7.78]}}, "change of HSE06's formation energy in a cell of twice the area, eV": -0.17}, {"charge": "−2", "formation_energy_eV": {"HSE06": -0.58, "HISS": -0.3, "r²SCAN": -1.35}, "in_HSE06": {"net_spin_moment_mu_B": 0, "atoms": [{"atom": "O290", "bonds_angstrom": {"Si198": 1.604, "Si228": 1.698}, "bond_angles_degrees": [135.3], "iao_charge": -0.91}, {"atom": "Zr126", "bonds_angstrom": {"O137": 1.927, "O227": 2.027, "O219": 2.116, "O188": 2.171, "O187": 2.226, "O267": 2.344}, "iao_charge": 1.57, "iao_charge_in_the_clean_stack": 1.58}, {"atom": "O133", "bonds_angstrom": {"Si224": 1.643, "Zr206": 2.151, "Zr202": 2.539}, "bond_angles_degrees": [92.6, 121.7, 145.6], "iao_charge": -0.9, "iao_charge_in_the_clean_stack": -0.9}, {"atom": "O137", "bonds_angstrom": {"Zr126": 1.927, "Zr148": 2.061}, "bond_angles_degrees": [105.8], "iao_charge": -0.76, "iao_charge_in_the_clean_stack": -0.81}, {"atom": "Zr204", "bonds_angstrom": {"O240": 1.906, "O219": 2.007, "O193": 2.027, "O288": 2.05, "O247": 2.47}, "iao_charge": 1.67, "iao_charge_in_the_clean_stack": 1.64}, {"atom": "O145", "bonds_angstrom": {"Zr266": 1.912, "Zr278": 1.995}, "bond_angles_degrees": [102.9], "iao_charge": -0.69, "iao_charge_in_the_clean_stack": -0.88}, {"atom": "Si198", "bonds_angstrom": {"O290": 1.604, "O280": 1.607, "O223": 1.615, "O192": 1.719}, "bond_angles_degrees": [100.2, 104.6, 105.5, 108.6, 116.1, 119.4], "iao_charge": 1.79, "iao_charge_in_the_clean_stack": 1.77}, {"atom": "O173", "bonds_angstrom": {"Si135": 1.614, "Zr140": 1.972}, "bond_angles_degrees": [150.1], "iao_charge": -0.85, "iao_charge_in_the_clean_stack": -0.86}], "new_bonds_angstrom": {"Zr126–O267": 2.34, "O165–Zr274": 2.28, "Si198–O290": 1.6, "Zr204–O247": 2.47, "Si228–O290": 1.7}, "broken_bonds_angstrom": {"Zr126–O133": 2.84, "O137–Zr204": 2.98, "O145–Si198": 2.69, "O173–Zr208": 2.87, "Zr250–O258": 2.91}, "largest_move_of_a_host_atom_angstrom": {"within 5 Å": 0.87, "beyond": 0.7}, "included_correction_for_periodic_images_eV": -0.01, "near_atoms_angstrom": {"O290": [0.56, -0.9, 0.96], "O145": [-0.8, 0.02, -1.32], "Si198": [1.57, -0.24, -0.09], "O192": [1.35, 1.39, -0.57], "Zr266": [-1.03, 1.87, -0.93], "O155": [-1.38, 1.64, 1.02], "O280": [1.9, -1.12, -1.39], "O157": [-2.75, -0.56, 0.65], "Si228": [0.26, -2.47, 1.54], "Si203": [-2.43, 0.6, 1.7], "Zr278": [-2.67, -0.67, -1.34], "O223": [2.98, -0.12, 0.69], "O209": [0.25, -3.06, -0.07], "O184": [-2.9, 1.39, -1.53], "O235": [-1.83, -2.65, -1.68], "O112": [0.4, -1.88, 3.16], "Si181": [-0.44, -3.4, -1.41], "O219": [-0.51, 2.49, -3.04], "O240": [2.26, 2.02, -2.97], "O187": [-2.01, 3.85, -1.24], "Zr204": [0.91, 1.87, -4.31], "O288": [0.01, 0.14, -4.93], "O267": [-0.91, -4.98, -1.44], "Zr202": [-2.93, -3.01, -3.56], "Zr126": [-1.27, 4.45, -3.25], "O247": [2.66, 0.38, -5.21], "Si224": [-2.4, 5.39, -0.9], "O188": [-1.51, -4.42, -4.03], "Zr148": [0.46, -4.13, -4.59], "O137": [0.49, 4.8, -3.94], "O133": [-3.43, -5.01, -2.08], "O227": [-2.39, 3.82, -4.82], "O193": [1.4, 2.85, -6.02], "Zr206": [-5.26, 5.45, -3.13], "Si135": [-2.14, 1.35, -11.52], "O173": [-1.08, 2.35, -12.21], "Zr140": [0.78, 2.96, -12.46]}}, "change of HSE06's formation energy in a cell of twice the area, eV": 0.06, "higher_forms_without_the_electronic_search": {"HSE06": [{"eV_higher": 0.07, "net_spin_moment_mu_B": 0, "new_bonds_angstrom": {"Si3–O180": 1.68, "O165–Zr274": 2.27, "Si198–O290": 1.6, "Si203–O290": 1.65, "Zr204–O247": 2.32}, "broken_bonds_angstrom": {"O137–Zr204": 3.21, "O145–Si198": 2.74, "O173–Zr208": 2.87, "O180–Si203": 3.05}}], "r²SCAN": [{"eV_higher": 0.07, "net_spin_moment_mu_B": 0, "new_bonds_angstrom": {"Si3–O180": 1.68, "O165–Zr274": 2.28, "Si198–O290": 1.6, "Si203–O290": 1.65, "Zr204–O247": 2.33}, "broken_bonds_angstrom": {"Zr126–O207": 3.49, "O137–Zr204": 3.19, "O145–Si198": 2.72, "O180–Si203": 3.03}}, {"eV_higher": 0.12, "net_spin_moment_mu_B": 0, "new_bonds_angstrom": {"Zr126–O267": 2.36, "O165–Zr274": 2.34, "Si198–O290": 1.63, "Si228–O290": 1.67}, "broken_bonds_angstrom": {"Zr126–O207": 3.18}}, {"eV_higher": 0.17, "net_spin_moment_mu_B": 0, "new_bonds_angstrom": {"Zr126–O267": 2.31, "O165–Zr274": 2.33, "Si198–O290": 1.58, "Si228–O290": 1.64}, "broken_bonds_angstrom": {"Zr126–O207": 3.15, "Zr136–O165": 2.88, "O192–Si198": 3.01}}, {"eV_higher": 0.51, "net_spin_moment_mu_B": 0, "new_bonds_angstrom": {"O165–Zr274": 2.28, "Si198–O209": 1.84, "Si198–O290": 1.68, "Si228–O290": 1.64}, "broken_bonds_angstrom": {"Zr136–O165": 2.96, "O192–Si198": 3.17}}, {"eV_higher": 0.77, "net_spin_moment_mu_B": 0, "new_bonds_angstrom": {"O165–Zr274": 2.29, "Si198–O290": 1.58, "Zr266–O290": 2.15}, "broken_bonds_angstrom": {"Zr136–O165": 2.89, "O145–Si198": 2.68}}]}}], "to_add_to_HSE06's_formation_energies_eV": {"with O from amorphous SiO₂ that is in equilibrium with the element Si": 4.29}, "charges_tried_and_not_held": {"r²SCAN": {"+2": "a hole lay in the stack's own filled states, wholly or in part", "+1": "a hole lay in the stack's own filled states, wholly or in part"}}, "agreement_of_the_functionals": {"formation_energies_of_one_sign": "3 of 3"}, "run_times": ["r²SCAN relaxation in our DFT code, 16 runs (289 to 290 atoms): 106 to 618 s each on 16 vCPUs (AMD EPYC, Intel Xeon, Intel Xeon 6975P-C).", "search of the defect's forms with the learned potential PET-MAD, 2 runs (290 atoms): 676 to 787 s each on 16 vCPUs (AMD EPYC).", "r²SCAN single point with a search for lower states in our DFT code (289 atoms): 267 s on 16 vCPUs (AMD EPYC).", "r²SCAN rough single points on the proposed forms in our DFT code, 8 runs (290 atoms): 81 to 310 s each on 16 vCPUs (AMD EPYC, AMD EPYC 9755, Intel Xeon, Intel Xeon 6975P-C).", "relaxations with a learned potential, and not DFT, 6 runs (290 atoms): 5 to 16 s each on one shared H100.", "r²SCAN single point with a search for lower states in our DFT code, 3 runs (290 atoms): 17 to 19 s each on one H100.", "r²SCAN relaxation in our DFT code, 14 runs (289 to 290 atoms): 14 to 43 s each on one H100.", "HSE06 relaxation in our DFT code (289 atoms): 528 s on 32 vCPUs (AMD EPYC).", "HSE06 single point with a search for lower states in our DFT code (289 atoms): 1,065 s on 32 vCPUs (AMD EPYC).", "HSE06 relaxation in our DFT code, 9 runs (290 to 579 atoms): 21 to 120 s each on one H100.", "HSE06 single point with a search for lower states in our DFT code, 4 runs (290 atoms): 57 to 222 s each on one H100.", "HISS single point with a search for lower states in our DFT code, 3 runs (290 atoms): 72 to 85 s each on one H100.", "HISS single point with a search for lower states in our DFT code (289 atoms): 1,199 s on 32 vCPUs (AMD EPYC).", "TASK single point with a search for lower states in our DFT code, 3 runs (290 atoms): 18 to 19 s each on one H100.", "TASK single point with a search for lower states in our DFT code (289 atoms): 371 s on 16 vCPUs (AMD EPYC)."]}